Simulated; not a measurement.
{"formula": "YCoP", "space_group": "P-6m2", "property": "relaxed structure and formation energy", "method": {"name": "r²SCAN", "program": "dft", "known_error": "On magnetic metals in our tests, it missed measured formation enthalpies by 0.08 eV per atom and volumes by 2% on average. Its competing phases and elements may have used any of our builds. Put on one zero, their energies agreed within 0.13 meV per atom in nine of ten, but about one magnetic run in fifty ended in another state."}, "notes": ["A learned potential took the relaxation's first steps, and DFT finished it. No distortion of lower symmetry was looked for, except any that an order of spins or orbitals brings, so the crystal may be unstable against one.", "The hull is built from a list of measured and predicted phases of these elements, in the same method. Most of those were relaxed by a learned potential and then loosely by DFT, which in a few left the potential's cell as it was.", "In our tests the cohesive energies of 22 transition metals missed by 0.4 eV per atom on average, and a compound carries its elements' errors in proportion.", "The states at the Fermi level are averaged over about 0.1 eV.", "The formation energy is relative to hcp Y (ferromagnetic in r²SCAN, unlike the real metal; the moments lower that metal by about 40 meV per Y atom), ferromagnetic fcc Co (lower in r²SCAN than its usual form) and black P (measured enthalpies usually start from red P or else from white P, which lies higher).", "r²SCAN puts the magnetic metals Cr, Fe and Co too low in energy beside many of their compounds, so one that has been made can seem unstable, most of all where that element is among its competing phases. In our tests, the formation energies of CoSb, Co₂P, Zr₂Co, HfCo₂, FeGe, FeSi and Cr₃Si lay about 0.1 to 0.2 eV per atom above measured ones, but those of Pt's alloys with Cr or Fe (CrPt₃, FePt, FePt₃ and Fe₃Pt) lay about as far below.", "r²SCAN can give a metal moments that are too large, or that the real one lacks, and can choose the wrong order."], "structure": {"cell": {"a": 3.819, "c": 4.032}, "sites": [["Y", "1a", 0, 0, 0], ["Co", "1d", "1/3", "2/3", 0.5], ["P", "1f", "2/3", "1/3", 0.5]], "relaxed_in": "r²SCAN", "before_relaxation": {"source": "a calculated one from the Alexandria database", "space_group": "P-6m2", "cell": {"a": 3.841, "c": 4.003}, "sites": [["Y", "1a", 0, 0, 0], ["Co", "1d", "1/3", "2/3", 0.5], ["P", "1f", "2/3", "1/3", 0.5]]}}, "values": {"formation_energy_eV_per_atom": -1.074, "energy_above_hull_meV_per_atom": 174, "cohesive_energy_eV_per_atom": 5.15, "band_gap_eV": 0.0, "states_at_fermi_level_per_eV_per_atom": 0.65, "unenhanced_sommerfeld_coefficient_mJ_per_K2_per_mol_of_atoms": 1.52, "density_g_per_cm3": 5.83, "volume_Å3_per_atom": 16.98, "magnetic_order": "antiferromagnetic", "kind_of_order_is_decided_in_this_method": true, "net_moment_μB_per_formula_unit": 0.0, "dimensions_of_bonding": 3, "is_polar": false, "nearest_neighbours_Å": {"Co–P": 2.21, "Y–Co": 2.99}, "neighbours": {"Y": "6 Co at 2.99 Å and 6 P at 2.99 Å [YP₆ trigonal prism]", "Co": "3 P at 2.21 Å and 6 Y at 2.99 Å [CoP₃ trigonal plane]", "P": "3 Co at 2.21 Å and 6 Y at 2.99 Å [PCo₃Y₆ tricapped trigonal prism]"}, "shortest_distances_of_other_pairs_Å": {"Y–Y": 3.82, "Co–Co": 3.82}, "lowest_mixture_of_other_formulas": [{"formula": "YP", "space_group": "Fm-3m", "share_of_atoms": 0.667, "formation_energy_eV_per_atom": -1.872, "structure_is_from": "the Materials Project"}, {"formula": "Co", "share_of_atoms": 0.333}], "energy_above_that_mixture_meV_per_atom": 174}, "notes_on_the_results": {"notes": ["Through its 6 P, Y shares faces with 2 Y, edges with 6 Y and 6 Co, and corners with 12 Y (Y–P–Y 137°) and 6 Co. Through its 3 P, Co shares edges with 6 Y, and corners with 6 Y and 6 Co (Co–P–Co 120°).", "Another structure of this formula, one from Alexandria in space group I4_1md, lies 12 meV per atom below the crystal. That structure has a formation energy of −1.085 eV per atom and 16.7 Å³ per atom, and is listed with 6 atoms in its primitive cell. On its own mesh of k-points, that structure's gap is zero in r²SCAN (a full calculation may find another magnetic order, and a gap that differs by about 1 eV)."]}, "run_times": {"relaxation_and_ground_state": ["The learned potential PET-OMat, first guess at the structure, which DFT may not use (3 atoms): 13 s on 4 vCPUs (AMD EPYC).", "r²SCAN single point, 8 runs: from 7 s (3 atoms, 10×10×10 k-mesh, light settings) to 53 s (6 atoms, 1,014 k-points, spin-polarised) on 4 vCPUs (Intel Xeon), summing to 3.2 min.", "r²SCAN relaxation (3 atoms, 10×10×10 k-mesh, spin-polarised, 5 steps): 24 s on 4 vCPUs (Intel Xeon).", "r²SCAN relaxation, 2 runs (spin-polarised): 15 s (3 atoms, 17×17×17 k-mesh, 4 steps) and 17 s (6 atoms, 500 k-points, 5 steps) on 16 vCPUs (Intel Xeon).", "r²SCAN single point, 2 runs (12 atoms, 360 k-points, spin-polarised, light settings): 38 to 82 s each on 16 vCPUs (Intel Xeon).", "r²SCAN single point with band energies (6 atoms, 1,014 k-points, bands at 185 k-points, spin-polarised): 14 s on 16 vCPUs (Intel Xeon).", "Together these used 60 vCPU-minutes."]}}